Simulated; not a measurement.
{"formula": "Ba2B4Se13", "space_group": "P2_1/c", "property": "point defect", "of": {"defect": "B vacancy", "site": ["B", "4e", 0.4842, 0.7269, 0.3993]}, "method": {"name": "r²SCAN supercell at one k-point, searched from several starting structures in PBEsol, corrected for its size, and set against HSE06's band edges", "program": "VASP 6.6.1, with our DFT code for the band edges and the permittivity, and pydefect 0.10.1 for the correction"}, "notes": ["Two or more of the vacancy's holes can bond the anions around it in many ways, and the search began from few of those. In our tests on cations' vacancies a wider one lowered some states by over 1 eV, and changed the stable charges of 25 of 38, mostly by adding a positive one low in the gap. So at the charges that hold that many holes the energy may be too high, and a stable charge or a level may be missing or wrong.", "The remaining notes are on the crystal's structure and ground state.", "The gap in r²SCAN is typically 20 to 30% too narrow, by our tests."], "caution": "Some of these results are doubtful; see the notes after them.", "values": {"host_band_gap_eV": 2.25, "stable_charges": [1, 0, -1, -2], "further_charges_may_be_stable": true, "transition_levels": [{"charges": "+1/0", "above_valence_band_eV": 0.7, "below_conduction_band_eV": 1.55}, {"charges": "0/-1", "above_valence_band_eV": 1.06, "below_conduction_band_eV": 1.19}, {"charges": "-1/-2", "above_valence_band_eV": 1.72, "below_conduction_band_eV": 0.53}], "formation_energy_with_fermi_level_at_valence_band_top_eV": {"+2": 1.5, "+1": 0.78, "0": 1.47, "-1": 2.53, "-2": 4.25, "-3": 6.54}, "formation_energy_with_fermi_level_in_mid_gap_eV": 1.41, "growth_for_these_energies": {"favours_the_defect": "most", "chemical_potentials_from_elements_at_0_K_eV": {"B": -0.7}, "in_equilibrium_with": ["elemental Se", "solid BaSe₃ from the Materials Project"]}, "opposite_growth": {"chemical_potentials_from_elements_at_0_K_eV": {"B": -0.37}, "in_equilibrium_with": ["solid BSe from our own calculations", "solid BaB₂Se₄ (structure by analogy)"], "adds_to_formation_energy_eV": 0.33}, "unpaired_electrons": {"+1": 0, "0": 1, "-1": 0, "-2": 1}, "capture_of_a_carrier": {"charge_before": 0, "captures": "electron", "zero_phonon_line_eV": 1.19, "relaxation_energy_eV": 0.76, "mean_phonon_energy_meV": 17, "huang_rhys_factor": null, "classical_barrier_to_nonradiative_capture_eV": 0.06, "emission_peak_if_radiative_eV": null, "emission_width_at_300_K_eV": null}}, "structure": {"cell": {"a": 12.89, "b": 11.791, "c": 13.103, "beta": 103.54}, "sites": [["Ba", "4e", 0.1028, 0.1008, 0.2197], ["Ba", "4e", 0.3624, 0.5909, 0.1081], ["B", "4e", 0.0299, 0.726, 0.0876], ["B", "4e", 0.2167, 0.2204, 0.52], ["B", "4e", 0.2368, 0.7314, 0.2948], ["B", "4e", 0.4842, 0.7269, 0.3993], ["Se", "4e", 0.0395, 0.1501, 0.8381], ["Se", "4e", 0.0864, 0.1153, 0.4878], ["Se", "4e", 0.1026, 0.6823, 0.4905], ["Se", "4e", 0.1323, 0.6254, 0.1951], ["Se", "4e", 0.1655, 0.6734, 0.8915], ["Se", "4e", 0.1849, 0.1131, 0.9844], ["Se", "4e", 0.2821, 0.2061, 0.6777], ["Se", "4e", 0.2976, 0.6422, 0.7144], ["Se", "4e", 0.3107, 0.1433, 0.433], ["Se", "4e", 0.3543, 0.621, 0.3706], ["Se", "4e", 0.419, 0.1545, 0.1857], ["Se", "4e", 0.4415, 0.6087, 0.8637], ["Se", "4e", 0.4552, 0.2255, 0.9426]], "relaxed_in": "r²SCAN", "starting_structure": "a measured one from the Crystallography Open Database"}, "ground_state": {"method": "r²SCAN", "program": "our DFT code", "energy_above_hull_meV_per_atom": 0, "magnetic_order": "none"}, "notes_on_the_results": {"notes": ["Charges from +3 to −3 were calculated, in a supercell of 76 atoms whose images lie 11.8 Å apart. There, at one mean-value k-point, away from Γ, VASP relaxed 25 defect structures with PBEsol, and then, with r²SCAN, the best at each charge that the defect held. A relaxation stops, often at its first step in the second functional, once it is predicted to gain under 4 meV more in the first or 8 meV in the second, and that gain is counted. One that runs out of steps may have up to 50 meV left. The size correction (after Kumagai and Oba) uses a static permittivity of 8.4 to 11.1 by axis. Of three sites it is on the one that is lowest at a charge of +1, by 0.44 and 0.48 eV in PBEsol. Its other charges were started only there, and on another site its levels may differ. Of the four sites that B has, only three were calculated.", "Aligned by the mean electrostatic potential, HSE06's valence-band top lies 0.35 eV below r²SCAN's, and its conduction-band bottom 0.29 eV above r²SCAN's, whose gap is 1.61 eV with the supercell's settings. Unless it is said below, a deep level stays put while those edges move, so its depth changes by that edge's shift.", "At a charge of +1, one Se atom nearby moves 1.5 Å towards the site, and then has 4 Se at 2.37 to 2.78 Å, and 4 atoms have between them formed 3 Se–Se bonds of 2.37 to 2.78 Å. At a charge of 0, with one unpaired electron and 77% of the atoms' spin on two Se, one Se atom nearby moves 1.1 Å towards the site, and then has 3 Se at 2.35 to 2.72 Å. At a charge of −1, one Se atom nearby moves 1.1 Å towards the site, and then has 2 Se at 2.36 to 2.48 Å, while 3 other Se atoms move 0.6 to 1.0 Å. At a charge of −2, with one unpaired electron and 74% of the atoms' spin on two Se, one Se atom nearby moves 1.1 Å towards the site, and then has 3 Se at 2.34 to 2.72 Å, while one other Se atom moves 0.9 Å away from the site.", "At a charge of −3 it or the atoms near it can rearrange, but the best such structure that was found misses being stable by 0.04 eV where it comes nearest: one Se atom nearby moves 1.2 Å away from the site, and then has 2 Se at 2.38 to 2.78 Å, while 3 other Se atoms move 0.8 to 1.2 Å.", "At a charge of 0 the defect can capture an electron from the conduction-band bottom, which frees 1.19 eV. The atoms then move, by 15.2 amu^½ Å in mass-weighted distance, and give 0.76 eV to phonons, so the emission peaks at 0.43 eV. Of that relaxation, 0.11 eV is the correction for the cell's size, mostly for the ions' polarisation beyond it. The motion and its forces are only those within the cell. By the forces that set off that motion, the phonons' mean energy is 17 meV, and so the Huang–Rhys factor is 45. That makes the band 0.27 eV wide at half its height in the cold, and 0.48 eV at 300 K. The two states' parabolas cross 0.06 eV up, which is the classical barrier to capture without light. Any error in HSE06's gap passes into these energies. Stiff modes rule the phonons' mean energy, and far softer ones the atoms' motion, so that Huang–Rhys factor can't be trusted. By these energies so much of what the capture frees goes to phonons that it would hardly give light, so its peak and width are only for information. The electron is taken from its band's edge, though by this method it first traps itself in this crystal, by 0.65 eV, which would lower the zero-phonon line by as much. In our tests in GaN, this method's emission peaks were 0.15 to 0.9 eV too low.", "With the Fermi level at the valence-band top, the formation energy is 2.20 eV at a charge of +3. By these runs that charge is never stable, and in a larger cell the defect may not keep it.", "With the Fermi level less than 0.12 eV below the conduction-band bottom its energy is below zero, so it would form until it had pushed the Fermi level back.", "At a charge of +2, where it isn't stable, the last carriers may be the band's own, which only so small a cell holds near the defect. By this method, the last electron at a charge of −2 is bound hardly more deeply, if at all, than one that traps itself in the perfect crystal, which gains 0.65 eV with its self-interaction avoided. So it may belong or pass to the host, and that charge may not be stable. Only the nearest neighbours are listed, so longer bonds may be left out."], "on_the_method": {"known_error": "This sort of defect wasn't checked systematically, but donors' levels deeper than 0.1 eV were 0.4 eV from measured ones on average, and anion vacancies' 0.6 eV; formation energies were 0.5 eV off for Schottky and Frenkel pairs, nearly all in halides, and a like calculation of neutral oxygen vacancies was 0.8 eV off."}}, "run_times": {"this_property": ["Our DFT code, r²SCAN single point (76 atoms, 6 k-points): 21 s on 16 vCPUs (AMD EPYC).", "Our DFT code, HSE06 single point with band energies (76 atoms, 2 k-points, bands at 1 k-point): 45 min on 32 vCPUs (AMD EPYC).", "Our DFT code, r²SCAN single point with band energies (76 atoms, 12 k-points, bands at 4 k-points): 39 s on 16 vCPUs (AMD EPYC).", "Our DFT code, r²SCAN DFPT Γ-point phonons, permittivity and Born charges with their ground state (76 atoms, 8 k-points, further k-points of its own for the field's response): 32 min on 16 vCPUs (AMD EPYC).", "pydefect, finite-size charge corrections, 30 runs: 2 to 4 s each on 4 vCPUs (AMD EPYC), summing to 88 s.", "Its runs, timed or not, include those on the perfect crystal, and any on an element, but not those behind its hull of competing phases."]}}